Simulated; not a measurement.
{"formula": "ZnAl5", "space_group": "Amm2", "property": "relaxed structure and formation energy", "method": {"name": "r²SCAN", "program": "dft", "known_error": "On alloys and other crystals with few anions or none in our tests, it missed measured formation enthalpies by 0.05 eV per atom and volumes by 1.5% on average. Its competing phases and elements may have used any of our builds. Put on one zero, their energies agreed within 0.13 meV per atom in nine of ten, but about one magnetic run in fifty ended in another state."}, "notes": ["A learned potential took the relaxation's first steps, and DFT finished it. No distortion of lower symmetry was looked for, except any that an order of spins or orbitals brings, so the crystal may be unstable against one.", "The hull is built from a list of measured and predicted phases of these elements, in the same method. Most of those were relaxed by a learned potential and then loosely by DFT, which in a few left the potential's cell as it was.", "The states at the Fermi level are averaged over about 0.1 eV.", "A label such as Al1 counts that element's sites, in the structure's order.", "The formation energy is relative to hcp Zn and fcc Al."], "structure": {"cell": {"a": 4.669, "b": 2.802, "c": 14.521}, "sites": [["Zn", "2a", 0, 0, 0], ["Al", "2a", 0, 0, 0.3336], ["Al", "2a", 0, 0, 0.665], ["Al", "2b", 0.5, 0, 0.221], ["Al", "2b", 0.5, 0, 0.5536], ["Al", "2b", 0.5, 0, 0.8881]], "relaxed_in": "r²SCAN", "before_relaxation": {"source": "a calculated one from the Alexandria database", "space_group": "Amm2", "cell": {"a": 4.464, "b": 2.896, "c": 15.451}, "sites": [["Zn", "2a", 0, 0, 0], ["Al", "2a", 0, 0, 0.3338], ["Al", "2a", 0, 0, 0.6624], ["Al", "2b", 0.5, 0, 0.2209], ["Al", "2b", 0.5, 0, 0.5519], ["Al", "2b", 0.5, 0, 0.8911]]}}, "values": {"formation_energy_eV_per_atom": 0.06, "energy_above_hull_meV_per_atom": 60, "cohesive_energy_eV_per_atom": 3.18, "band_gap_eV": 0.0, "states_at_fermi_level_per_eV_per_atom": 0.37, "unenhanced_sommerfeld_coefficient_mJ_per_K2_per_mol_of_atoms": 0.88, "density_g_per_cm3": 3.5, "volume_Å3_per_atom": 15.83, "magnetic_order": "none", "dimensions_of_bonding": 3, "is_polar": true, "nearest_neighbours_Å": {"Al–Al": 2.78, "Zn–Al": 2.78}, "neighbours": {"Zn": "10 Al at 2.78 to 2.84 Å and 2 Zn at 2.80 Å [anticuboctahedron]", "Al1": "2 Zn at 2.79 Å and 10 Al at 2.80 to 2.85 Å [anticuboctahedron]", "Al2": "2 Zn at 2.78 Å and 10 Al (2 at 2.80, 2 at 2.82 and 6 at 2.84 Å) [anticuboctahedron]", "Al3": "12 Al at 2.80 to 2.85 Å [anticuboctahedron]", "Al4": "8 Al at 2.78 to 2.84 Å and 4 Zn at 2.83 Å [anticuboctahedron]", "Al5": "10 Al (2 at 2.78, 4 at 2.80 and 4 at 2.84 Å) and 2 Zn at 2.84 Å [anticuboctahedron]"}, "lowest_mixture_of_other_formulas": [{"formula": "Al", "share_of_atoms": 0.833}, {"formula": "Zn", "share_of_atoms": 0.167}], "energy_above_that_mixture_meV_per_atom": 60}, "notes_on_the_results": {"notes": ["Another structure of this formula, one from Alexandria in space group P4/mmm, lies 44 meV per atom below the crystal. That structure has a formation energy of 0.016 eV per atom and 15.7 Å³ per atom, and is listed with 6 atoms in its primitive cell. On its own mesh of k-points, that structure's gap is zero in r²SCAN.", "No moments survive from a start with parallel spins."]}, "run_times": {"relaxation_and_ground_state": ["The learned potential PET-MAD, first guess at the structure, which DFT may not use (6 atoms): 14 s on 4 vCPUs (AMD EPYC).", "r²SCAN single point, 4 runs (6 atoms): from 6 s (360 k-points, light settings) to 12 s (972 k-points) on 4 vCPUs (Intel Xeon), summing to 34 s.", "r²SCAN relaxation (6 atoms, 400 k-points, 10 steps): 16 s on 4 vCPUs (Intel Xeon).", "r²SCAN relaxation (6 atoms, 972 k-points, 9 steps): 12 s on 16 vCPUs (Intel Xeon).", "r²SCAN single point with band energies (6 atoms, 450 k-points, bands at 375 k-points): 15 s on 16 vCPUs (Intel Xeon).", "Together these used 11 vCPU-minutes."]}}